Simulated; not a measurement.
{"formula": "PbUSn2S6", "space_group": "R3", "property": "orbital make-up of the electronic states", "method": {"name": "r²SCAN+rVV10, with Löwdin's projections of the states", "program": "our DFT code", "known_error": "In our tests on 61 crystals, our DFT code and VASP agreed within 0.05 eV on a centre and 1 point on a share nine times in ten, but another choice of orbitals often changes a share by 10 to 60% of itself, and typically moves a centre by 0.1 eV, or by 0.3 for an early metal's d and 0.7 for a metal's p."}, "notes": ["Our DFT code projects the states on free atoms' orbitals, made orthogonal by Löwdin's method, and our own script averages over energy, so counts and shares are approximate.", "A shell's centre is the mean energy of the middle 80% of its filled states, over all its element's atoms, and its marks are the means around their 10% and 90% points. Its count includes its share of the bonds, so a formally empty shell has one too.", "Energies are from the valence-band top, and states are counted down to −12 eV, or −17 for Pb 6s, Pb 6p, U 6d, Sn 5s, Sn 5p and S 3p. A shell may have gaps between its marks, so its centre is a mean and needn't be a level. Weight in a distant band can pull a mark far out, and the centre too.", "In reality the 5f states of U are much changed by spin–orbit coupling and by correlation, which are left out, so their figures are only a rough guide.", "The shares of the highest filled and the lowest empty state are means over any states that are degenerate with them. Those within 0.3 eV can differ, since a flatter band nearby can outweigh that state.", "The rest of the states lies in shells that aren't named, such as most elements' outer s, or in no orbital, as between the atoms. Most metals' empty p shells aren't projected on, so their neighbours' counts and shares take in part of that weight.", "The d shell of U is wide enough to take in part of the neighbours' states, so its weight in the filled states can be too high.", "These states are calculated without spin–orbit coupling, which would split Pb 6p and Sn 5p.", "The remaining notes are on the crystal's structure and ground state.", "The ground state's two gaps alone don't show whether spin–orbit coupling has inverted the bands.", "Without spin–orbit coupling, the gap in r²SCAN+rVV10 of a compound of Pb, Bi or Po can be far wider than the real one, as it is in PbTe and Bi₂Te₃.", "With spin–orbit coupling a gap in r²SCAN+rVV10 is usually too narrow, unless the bands are inverted, so it needn't be nearer the real one than the gap without."], "values": {"filled_shells": {"Pb 6s": {"electrons_per_atom": 1.9, "centre_eV": -7.25, "lower_mark_eV": -9.8, "upper_mark_eV": -1.5}, "Pb 6p": {"electrons_per_atom": 1.5, "centre_eV": null, "lower_mark_eV": null, "upper_mark_eV": -2.1}, "U 6d": {"electrons_per_atom": 2.8, "centre_eV": null, "lower_mark_eV": null, "upper_mark_eV": -1.3}, "U 5f": {"electrons_per_atom": 2.7, "centre_eV": -1.45, "lower_mark_eV": -3.1, "upper_mark_eV": -0.3}, "Sn 5s": {"electrons_per_atom": 1.8, "centre_eV": -5.17, "lower_mark_eV": -9.3, "upper_mark_eV": -0.3}, "Sn 5p": {"electrons_per_atom": 1.6, "centre_eV": null, "lower_mark_eV": null, "upper_mark_eV": -2.1}, "S 3p": {"electrons_per_atom": 4.5, "centre_eV": -2.66, "lower_mark_eV": -5.0, "upper_mark_eV": -1.1}}, "shares_within_0.3_eV_of_the_valence_band_top_percent": {"S 3p": 37, "U 5f": 28, "Sn 5s": 22, "U 6d": 6, "Sn 5p": 2, "Pb 6s": 1, "Pb 6p": 1, "the rest": 4}, "shares_within_0.3_eV_of_the_conduction_band_bottom_percent": {"U 5f": 90, "S 3p": 4, "Sn 5p": 2, "Pb 6p": 1, "U 6d": 1, "the rest": 1}, "shares_of_the_highest_filled_state_percent": {"U 5f": 38, "S 3p": 32, "Sn 5s": 15, "U 6d": 3, "Pb 6s": 3, "Sn 5p": 2, "Pb 6p": 2, "the rest": 5}, "shares_of_the_lowest_empty_state_percent": {"U 5f": 96, "Sn 5p": 1, "S 3p": 1, "the rest": 1}}, "structure": {"cell": {"a": 7.084, "c": 18.195}, "sites": [["Pb", "3a", 0, 0, 0], ["U", "3a", 0, 0, 0.4869], ["Sn", "3a", 0, 0, 0.2854], ["Sn", "3a", 0, 0, 0.7961], ["S", "9b", 0.0033, 0.3793, 0.2241], ["S", "9b", 0.0155, 0.7244, 0.3958]], "relaxed_in": "r²SCAN+rVV10", "starting_structure": "a calculated one from the Alexandria database"}, "ground_state": {"method": "r²SCAN+rVV10", "program": "our DFT code", "energy_above_hull_meV_per_atom": 153, "magnetic_order": "none"}, "notes_on_the_results": {"notes": ["Part of Pb 6p lies far down, among the s bands, which pull its lower mark down to −12.5 eV, and can pull its centre too, which comes out at −4.67 eV, so neither is given as a value.", "Part of U 6d lies far down, among the s bands, which pull its lower mark down to −12.7 eV, and can pull its centre too, which comes out at −5.11 eV, so neither is given as a value.", "Part of Sn 5p lies far down, among the s bands, which pull its lower mark down to −12.5 eV, and can pull its centre too, which comes out at −4.72 eV, so neither is given as a value."]}, "run_times": {"this_property": ["Our DFT code, r²SCAN+rVV10 single point with density of states (10 atoms, 5×5×5 k-mesh, 10×10×10 k-mesh for the density of states): 68 s on 16 vCPUs (Intel Xeon)."]}}